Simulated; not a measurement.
{"formula": "Pb4Zr3TiO12", "space_group": "P1", "property": "Pockels effect", "method": {"name": "r²SCAN perturbation theory for χ⁽²⁾, the Raman tensors, the Born charges and the vibrations at Γ, in a clamped cell at 0 K and at low optical frequency", "program": "The DFT code, with our own scripts for combining those by Veithen, Gonze and Ghosez's formula", "known_error": "In our tests on ten bulk crystals with gaps over 1.5 eV in r²SCAN, a main entry was typically 16% from the measured one and 0.6 to 1.3 times it, but three or four times off against films of AlN and GaN, and other entries were rougher."}, "notes": ["r is in Voigt's notation, with x along a and y in the plane of a and b. Symmetry gives the entries that aren't listed, and all change sign in the inverted crystal.", "Each largest value is over all polarisations of the light and directions of the field. The field's sense, which isn't given, is the one that makes r positive, and its parts' signs follow that.", "A field E changes the refractive index n by −n³rE/2.", "The electrons' and the ions' parts are given for the six largest entries only.", "Where a cation has a lone pair, as Pb, Bi and Sn can, r²SCAN can greatly overstate the polar distortion, as it did in PbTiO₃ and Sn₂P₂S₆.", "The values leave out spin–orbit coupling.", "The remaining notes are on the crystal's structure and ground state.", "In a wide-gap oxide of Ti, V, Nb, Ta, Mo or W, the gap in r²SCAN is typically 0 to 15% below the measured edge of absorption, by our tests.", "With spin–orbit coupling a gap in r²SCAN is usually too narrow, so it needn't be nearer the real one than the gap without."], "structure": {"cell": {"a": 5.81, "b": 5.876, "c": 10.075, "alpha": 73.4, "beta": 90.15, "gamma": 60.12}, "sites": [["Pb", "1a", 0, 0, 0], ["Pb", "1a", 0.2376, 0.5019, 0.7444], ["Pb", "1a", 0.4798, 0.0087, 0.476], ["Pb", "1a", 0.7277, 0.5178, 0.2364], ["Zr", "1a", 0.1369, 0.6946, 0.3721], ["Zr", "1a", 0.6442, 0.6903, 0.8777], ["Zr", "1a", 0.892, 0.1885, 0.6255], ["Ti", "1a", 0.3901, 0.1994, 0.1219], ["O", "1a", 0.0122, 0.8871, 0.5159], ["O", "1a", 0.0321, 0.3847, 0.0228], ["O", "1a", 0.0361, 0.3901, 0.4848], ["O", "1a", 0.2971, 0.8864, 0.7402], ["O", "1a", 0.3059, 0.9024, 0.2602], ["O", "1a", 0.3111, 0.3876, 0.2541], ["O", "1a", 0.5038, 0.9061, 0.0148], ["O", "1a", 0.5144, 0.39, 0.5116], ["O", "1a", 0.5263, 0.3901, -0.0004], ["O", "1a", 0.7748, 0.9036, 0.2382], ["O", "1a", 0.8227, 0.8853, 0.7706], ["O", "1a", 0.82, 0.3858, 0.7708]], "relaxed_in": "r²SCAN", "starting_structure": "a calculated one from the Materials Project"}, "values": {"largest_r_pm_per_V": 19.6, "largest_n3r_pm_per_V": 272, "largest_n3r_over_the_permittivity_along_the_field_pm_per_V": 5.69, "of_the_largest_r": {"light_polarised": "at θ = 76° from z and φ = 41° from x", "field": "at θ = 79° from z and φ = 32° from x", "electrons_part_pm_per_V": 0.87, "ions_part_pm_per_V": 18.7, "clamped_permittivity_along_the_field": 103.0, "vibrations_that_give_most": [{"frequency_cm-1": 77, "part_pm_per_V": 5.36, "kinetic_energy": "53% on Pb, 35% on O and 10% on Zr"}, {"frequency_cm-1": 31, "part_pm_per_V": 4.37, "kinetic_energy": "89% on Pb"}, {"frequency_cm-1": 68, "part_pm_per_V": 3.7, "kinetic_energy": "54% on Pb and 39% on O"}]}, "of_the_largest_n3r_over_the_permittivity": {"light_polarised": "at θ = 65° from z and φ = −81° from x", "field": "at θ = 72° from z and φ = −94° from x", "refractive_index": 2.357, "r_pm_per_V": 16.3, "electrons_part_pm_per_V": 1.26, "ions_part_pm_per_V": 15.0, "clamped_permittivity_along_the_field": 37.3, "vibrations_that_give_most": [{"frequency_cm-1": 254, "part_pm_per_V": 3.41, "kinetic_energy": "54% on O and 43% on Zr"}]}, "r_pm_per_V": {"r22": 15.1, "r61": 11.8, "r33": -11.7, "r12": 8.57, "r11": 6.2, "r32": 5.37, "r43": 5.36, "r41": 4.52, "r13": 2.82, "r51": 2.75, "r23": -2.07, "r42": -1.83, "r63": 1.77, "r53": 1.1, "r52": 0.75, "r62": -0.71, "r21": -0.64, "r31": -0.13}, "electrons_parts_pm_per_V": {"r22": 1.14, "r61": 0.36, "r33": -0.57, "r12": 0.35, "r11": 0.18, "r32": 0.06}, "ions_parts_pm_per_V": {"r22": 14.0, "r61": 11.4, "r33": -11.2, "r12": 8.22, "r11": 6.02, "r32": 5.31}, "refractive_indices_for_light_polarised": {"at θ = 72° from z and φ = −95° from x": 2.352, "at θ = 23° from z and φ = 126° from x": 2.426, "at θ = 76° from z and φ = −1° from x": 2.431}}, "ground_state": {"method": "r²SCAN", "program": "dft", "energy_above_hull_meV_per_atom": 35, "magnetic_order": "none"}, "notes_on_the_results": {"notes": ["The electrons' response keeps r²SCAN's own gap, which is about 3.4 eV on its k-mesh, though a mesh can miss the band edges. The cell is clamped, as above its acoustic resonances, so the part that a piezoelectric strain adds is left out.", "The product n³r is largest for about the same light and field as r."]}, "run_times": {"this_property": ["r²SCAN DFPT Raman tensors and χ⁽²⁾ with their ground state (20 atoms, 18 k-points, 48-point k-mesh for the density and further k-points of its own for the field's response): 7.6 min on 16 vCPUs (AMD EPYC).", "r²SCAN DFPT Γ-point phonons, permittivity and Born charges with their ground state (20 atoms, 32 k-points, further k-points of its own for the field's response): 1.8 min on 16 vCPUs (AMD EPYC).", "r²SCAN DFPT Γ-point phonons with their ground state (20 atoms, 140 k-points): 4.0 min on 16 vCPUs (AMD EPYC).", "Together these used 3.6 vCPU-hours."]}}